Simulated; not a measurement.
{"formula": "Cu2HgSiTe2Se2", "space_group": "Fmm2", "property": "surface energy and band edges", "of": {"face": "(1 1 1)", "terminations": ["Hg, with Se at 0.75 Å beneath it as cut", "Te, with Cu at 0.52 Å beneath it as cut"]}, "method": {"name": "r²SCAN+rVV10 on a slab", "program": "dft"}, "notes": ["The cut breaks 2.6 Cu–Se (2.42 Å), 2.6 Cu–Te (2.54 Å), 2.6 Hg–Se (2.78 Å) and 2.6 Hg–Te (2.76 Å) bonds per nm², for the two new faces together.", "The slab's two sides differ, so its energy and stress are their means, and any pair of numbers is in the order of the terminations.", "The slab is bare and stoichiometric. A learned potential (PET-OMat) chose its cut.", "The values leave out spin–orbit coupling.", "The remaining notes are on the crystal's structure and ground state.", "r²SCAN+rVV10 puts Cu's and Ag's filled d levels too high, so such a compound's gap is typically 0.6 to 1.1 eV too narrow, and can close.", "With spin–orbit coupling a gap in r²SCAN+rVV10 is usually too narrow, so it needn't be nearer the real one than the gap without."], "caution": "Some of these results are doubtful; see the notes after them.", "structure": {"cell": {"a": 8.385, "b": 8.45, "c": 11.228}, "sites": [["Cu", "8b", 0.25, 0.25, 0], ["Hg", "4a", 0, 0, 0.2388], ["Si", "4a", 0, 0, 0.7257], ["Te", "8c", 0, 0.2257, 0.873], ["Se", "8d", 0.2225, 0, 0.6039]], "relaxed_in": "r²SCAN+rVV10", "starting_structure": "a calculated one from the Open Quantum Materials Database", "slab": {"atoms": 32, "thickness_A": 21.0, "surface_cell": {"a": 5.95, "b": 7.01, "gamma": 114.9}}}, "values": {"mean_surface_energy_J_per_m2": null, "ionisation_energy_eV": null, "electron_affinity_eV": null}, "ground_state": {"method": "r²SCAN+rVV10", "program": "dft", "energy_above_hull_meV_per_atom": 37, "magnetic_order": "none"}, "notes_on_the_results": {"notes": ["As cut, the slab seems to have an electric field inside, from a polar cut or from charge that passes between its sides, and it wasn't relaxed. Another termination of this face needn't have one. Such a field tilts a slab's levels, and makes its energy depend on its thickness. So its figures are unreliable, and none is given as a value."], "on_the_method": {"known_error": "None applies, since it gives no value."}}, "run_times": {"this_property": ["The learned potential PET-OMat, first guess at the structure, which DFT may not use (8 atoms): 8 s on 4 vCPUs (AMD EPYC).", "The learned potential PET-OMat, screening and relaxations of candidate slabs, 4 runs (at most 128 atoms): from 68 s (1 face) to 5.2 min (13 faces) on 16 vCPUs (AMD EPYC), summing to 10 min.", "r²SCAN+rVV10 single point, 26 runs: from 17 s (32 atoms, 6 k-points, cell with vacuum) to 4.1 min (64 atoms, 40 k-points, cell with vacuum) on 16 vCPUs (AMD EPYC), summing to 30 min.", "r²SCAN+rVV10 single point, 5 runs: from 14 s (8 atoms, 150 k-points) to 47 s (24 atoms, 9 k-points, cell with vacuum) on 4 vCPUs (AMD EPYC), summing to 2.3 min.", "r²SCAN+rVV10 relaxation in a fixed cell, 6 runs (cell with vacuum): from 49 s (24 atoms, 16 k-points, 7 steps) to 3.1 min (64 atoms, 12 k-points, 6 steps) on 16 vCPUs (AMD EPYC), summing to 11 min.", "r²SCAN+rVV10 single point with band energies, 3 runs (cell with vacuum): from 81 s (40 atoms, 16 k-points, bands at 20 k-points) to 3.9 min (64 atoms, 12 k-points, bands at 17 k-points) on 16 vCPUs (AMD EPYC), summing to 7.6 min.", "r²SCAN+rVV10 single point with band energies, 2 runs (8 atoms, bands at 1 k-point): 9 s (75 k-points) and 10 s (5×5×5 k-mesh) on 4 vCPUs (AMD EPYC).", "HSE06 single point with band energies (8 atoms, 75 k-points, bands at 1 k-point): 24 s on 16 vCPUs (AMD EPYC).", "HSE06 single point (8 atoms, 75 k-points): 37 s on 16 vCPUs (AMD EPYC).", "HSE06 single point with band energies (8 atoms, 75 k-points, bands at 4 k-points): 34 s on 16 vCPUs (AMD EPYC).", "HSE06 single point, 3 runs (cell with vacuum): from 90 s (24 atoms, 9 k-points) to 4.8 min (48 atoms, 6 k-points) on 16 vCPUs (AMD EPYC), summing to 8.1 min.", "Together these used 18 vCPU-hours.", "These runs were for 7 cuts of its faces together."]}}